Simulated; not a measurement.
{"formula": "C8H12CuN18O6", "space_group": "P-1", "property": "electric field gradients and quadrupole couplings", "method": {"name": "r²SCAN+rVV10", "program": "dft", "known_error": "In our tests on 74 crystals, none a known magnet or with a U, 83 quadrupole couplings lay typically 10% from the measured ones, but small ones can be far off, and in four salts with nearly degenerate d orbitals Fe's Mössbauer splittings were mostly 1.6 to 3 times too large."}, "notes": ["The gradients are for atoms at rest. Vzz is the tensor's principal value of largest size. A coupling is the size of eQVzz/h, for the isotope's tabulated quadrupole moment Q (Stone, IAEA, INDC(NDS)-0833, 2021). A site's number counts its element's sites in the structure's order.", "The gradients are those of the magnetic state, whose order, uneven filling of the orbitals or slight distortion can give a site a gradient or an asymmetry that the structure's symmetry forbids. Where it makes a site's atoms differ, the largest is given. An NQR line leaves out the hyperfine field of that order, which would split it.", "Our tests had no ²H, and no ¹⁴N in a molecule. Where water or a CH₃, NH₃ or NH₄ group turns, a measured coupling is an average, and can be far smaller.", "The remaining notes are on the crystal's structure and ground state.", "Without a U, the gap in r²SCAN+rVV10 of a compound with moments on an open d shell can be several times too narrow.", "r²SCAN+rVV10 can choose the wrong magnetic order, or give one to a crystal that really has none."], "caution": "Some of these results are doubtful; see the notes after them.", "structure": {"cell": {"a": 7.441, "b": 7.774, "c": 8.589, "alpha": 65.84, "beta": 74.56, "gamma": 73.47}, "sites": [["Cu", "1a", 0, 0, 0], ["C", "2i", 0.0093, 0.4126, 0.7984], ["C", "2i", 0.1709, 0.4138, 0.867], ["C", "2i", 0.3597, 0.3361, 0.7706], ["C", "2i", 0.3953, 0.1271, 0.8052], ["O", "2i", 0.011, 0.8865, 0.7736], ["O", "2i", 0.173, 0.8196, 0.5484], ["O", "2i", 0.1903, 0.0793, 0.5762], ["N", "2i", 0.0651, 0.7386, 0.163], ["N", "2i", 0.0815, 0.4438, 0.3224], ["N", "2i", 0.1254, 0.9308, 0.6331], ["N", "2i", 0.1987, 0.6849, 0.2622], ["N", "2i", 0.2098, 0.5064, 0.3588], ["N", "2i", 0.2884, 0.9977, 0.9067], ["N", "2i", 0.388, 0.8252, 0.8961], ["N", "2i", 0.4449, 0.9676, 0.263], ["N", "2i", 0.4522, 0.154, 0.2056], ["H", "2i", 0.06, 0.3059, 0.3874], ["H", "2i", 0.156, 0.3263, 1.0049], ["H", "2i", 0.1695, 0.5607, 0.8506], ["H", "2i", 0.332, 0.9146, 0.3557], ["H", "2i", 0.3691, 0.414, 0.6307], ["H", "2i", 0.4753, 0.3619, 0.8087]], "relaxed_in": "r²SCAN+rVV10", "starting_structure": "a measured one from the Crystallography Open Database"}, "values": {"sites": {"Cu": {"Vzz_1e21_V_per_m2": -13.2, "asymmetry": 0.14, "Vzz_axis": "at 88° to its shortest bond (to N)", "isotope": "63Cu", "quadrupole_coupling_size_MHz": 70.4, "highest_NQR_line_MHz": 35.3}, "C1": {"Vzz_1e21_V_per_m2": -2.32, "asymmetry": 0.64}, "C2": {"Vzz_1e21_V_per_m2": 1.7, "asymmetry": 0.99}, "C3": {"Vzz_1e21_V_per_m2": 1.65, "asymmetry": 0.79}, "C4": {"Vzz_1e21_V_per_m2": -2.27, "asymmetry": 0.74}, "O1": {"Vzz_1e21_V_per_m2": 21.6, "asymmetry": 0.8, "isotope": "17O", "quadrupole_coupling_size_MHz": 13.3, "highest_NQR_line_MHz": 3.65}, "O2": {"Vzz_1e21_V_per_m2": 21.7, "asymmetry": 0.69, "isotope": "17O", "quadrupole_coupling_size_MHz": 13.4, "highest_NQR_line_MHz": 3.73}, "O3": {"Vzz_1e21_V_per_m2": 21.1, "asymmetry": 0.99, "isotope": "17O", "quadrupole_coupling_size_MHz": 13.1, "highest_NQR_line_MHz": 3.46}, "N1": {"Vzz_1e21_V_per_m2": 5.67, "asymmetry": 0.76, "isotope": "14N", "quadrupole_coupling_size_MHz": 2.8, "highest_NQR_line_MHz": 2.64}, "N2": {"Vzz_1e21_V_per_m2": 5.0, "asymmetry": 0.8, "isotope": "14N", "quadrupole_coupling_size_MHz": 2.47, "highest_NQR_line_MHz": 2.35}, "N3": {"Vzz_1e21_V_per_m2": 0.34, "asymmetry": 0.74, "isotope": "14N", "quadrupole_coupling_size_MHz": 0.166, "highest_NQR_line_MHz": 0.155}, "N4": {"Vzz_1e21_V_per_m2": -9.61, "asymmetry": 0.46, "isotope": "14N", "quadrupole_coupling_size_MHz": 4.75, "highest_NQR_line_MHz": 4.1}, "N5": {"Vzz_1e21_V_per_m2": -9.18, "asymmetry": 0.6, "isotope": "14N", "quadrupole_coupling_size_MHz": 4.54, "highest_NQR_line_MHz": 4.08}, "N6": {"Vzz_1e21_V_per_m2": 5.87, "asymmetry": 0.83, "isotope": "14N", "quadrupole_coupling_size_MHz": 2.9, "highest_NQR_line_MHz": 2.78}, "N7": {"Vzz_1e21_V_per_m2": -9.56, "asymmetry": 0.48, "isotope": "14N", "quadrupole_coupling_size_MHz": 4.72, "highest_NQR_line_MHz": 4.11}, "N8": {"Vzz_1e21_V_per_m2": 5.12, "asymmetry": 0.69, "isotope": "14N", "quadrupole_coupling_size_MHz": 2.53, "highest_NQR_line_MHz": 2.33}, "N9": {"Vzz_1e21_V_per_m2": -9.45, "asymmetry": 0.51, "isotope": "14N", "quadrupole_coupling_size_MHz": 4.67, "highest_NQR_line_MHz": 4.1}, "H1": {"Vzz_1e21_V_per_m2": 3.05, "asymmetry": 0.11, "isotope": "2H", "quadrupole_coupling_size_MHz": 0.211, "highest_NQR_line_MHz": 0.164}, "H2": {"Vzz_1e21_V_per_m2": 2.64, "asymmetry": 0.02, "isotope": "2H", "quadrupole_coupling_size_MHz": 0.182, "highest_NQR_line_MHz": 0.138}, "H3": {"Vzz_1e21_V_per_m2": 2.68, "asymmetry": 0.04, "isotope": "2H", "quadrupole_coupling_size_MHz": 0.185, "highest_NQR_line_MHz": 0.141}, "H4": {"Vzz_1e21_V_per_m2": 2.45, "asymmetry": 0.2, "isotope": "2H", "quadrupole_coupling_size_MHz": 0.169, "highest_NQR_line_MHz": 0.135}, "H5": {"Vzz_1e21_V_per_m2": 2.65, "asymmetry": 0.05, "isotope": "2H", "quadrupole_coupling_size_MHz": 0.183, "highest_NQR_line_MHz": 0.139}, "H6": {"Vzz_1e21_V_per_m2": 2.67, "asymmetry": 0.04, "isotope": "2H", "quadrupole_coupling_size_MHz": 0.184, "highest_NQR_line_MHz": 0.14}}}, "ground_state": {"method": "r²SCAN+rVV10", "program": "dft", "energy_above_hull_meV_per_atom": 432, "magnetic_order": "ferromagnetic", "kind_of_order_is_decided_in_this_method": false}, "notes_on_the_results": {"notes": ["By Löwdin's projections, Cu's d orbitals hold 9.29 electrons, and dxy + dx²−y² − (dxz + dyz)/2 − dz² is −0.59, with z along the axis of Vzz. These counts move charge from anions to cations, so they compare only between sites with like neighbours, and to about 0.03 electron. A positive imbalance makes Vzz more positive, but uneven p orbitals, which aren't counted, often outweigh it.", "Where the asymmetry is near 1, Vzz's sign and axis say little.", "The remaining notes are on the crystal's structure and ground state.", "The magnetic order is undecided, since the lowest states are too close to rank with confidence. The spins lie 7.4 Å or more apart and hardly couple, so they would be paramagnetic at all but the lowest temperatures."]}, "run_times": {"this_property": ["r²SCAN+rVV10 single point with electric field gradients (45 atoms, 96 k-points, spin-polarised): 1.7 min on 16 vCPUs (Intel Xeon).", "r²SCAN+rVV10 single point (45 atoms, 96 k-points, spin-polarised): 97 s on 16 vCPUs (AMD EPYC).", "Together these used 53 vCPU-minutes."]}}